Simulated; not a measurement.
{"film": "amorphous In–Zn oxide (In:Zn = 2:1)", "defect": "one added H", "method": "Plane-wave PAW DFT in VASP 6.6.1, with the potentials In_d, Ga_d_GW, Zn, O and H, at 450 eV, in a periodic amorphous cell of about 72 metal atoms, made self-consistent at the one k-point (¼, ¼, ¼). Each run begins with a rough one in PBEsol, which in a charged cell gives a BRMIX warning, as it starts from neutral atoms. Every run is a single point at a structure that r²SCAN relaxed in our DFT code, in a cell that a learned potential had quenched. A defect's structure is a minimum from a search about one site. It needn't be the lowest there, nor its charge the stable one. The cell has one defect for about 100 O, and a uniform background cancels any charge. Its O are matched to the perfect film's by the least movement, which also names any vacant site, and a distance from the defect is from the nearest of that site and its H. r²SCAN and LAK are meta-GGAs, and HSE06 is a screened hybrid. A shift is a core electron's binding energy, as XPS sees it, less its element's mean in the perfect cell. An initial-state shift has no hole, and is that of the depth of r²SCAN's 1s level, for the metals too. A shift with the hole comes from the cost in total energy of taking an electron from one atom's O 1s, In 3d, Ga 2p or Zn 2p shell and out of the cell, while the valence electrons relax, without spin, and the atoms and the other core electrons are held. That cost less the 1s level's depth is set against its mean over eight O, or two atoms of that metal, drawn at random from the perfect cell, and the difference is added to the initial-state shift. A defect's cell is aligned with the perfect one on the levels of the half of the atoms that lie furthest from the defect. The atoms described are any hydroxyl's O, the nearest metal to any H on metal and, where electrons are trapped, the nearby metal or pair of metals whose spheres gain most s electrons in r²SCAN. Beside an H, those must also match the metals that hold the electrons in our DFT code. If that leaves no O or no metal, the most changed one is added, which is that within 4 Å whose 1s level the defect moves most, up or down. In, Ga and Zn count as bonded to O within 2.65, 2.35 and 2.5 Å, and to H within 2.45, 2.2 and 2.25, and H to O within 1.3.", "film's_making": "The film is modelled by 8 cubic, periodic and stoichiometric cells of 168 atoms, with no surface and no hydrogen of their own. A learned potential cooled each from a melt, at 30 K/ps from 1,900 to 700 K, at no pressure. Most compositions were cooled more slowly, but those like this one then tend to crystallise. r²SCAN relaxed the cells to zero pressure, though a cube keeps a shear stress of about 1 GPa, and aged them: it put a vacancy (neutral, and +2) or a proton at each O, or a hydride beside each metal atom, relaxed, undid that and relaxed again, and kept any form that was over 0.04 eV lower with no O–O or metal–metal bond. A wider search can still find lower ones. A sputtered or ALD film isn't made so, and its structure may differ.", "known_errors": "An initial-state shift can have the wrong sign beside a defect: in our first 450 or so defects, r²SCAN's hole added 0.4 to 1.0 eV at a hydroxyl, and took 0.3 to 1.0 eV from a metal with trapped electrons, 0.2 ± 0.1 from a hydride's metal and 0.1 ± 0.2 from an O beside a vacancy. Beside a charged defect that was alone, with no free carriers, the shifts would be roughly 0.2 eV higher for each positive charge and lower for each negative one, which can be 100% of them, and that isn't added. The few drawn atoms leave the zero of the shifts with a hole unsure by about 0.04 eV, or 8% of a shift of 0.5 eV. In five defects' cells, a cutoff of 600 eV or four k-points moved r²SCAN's shifts by at most 0.01 eV, or 2% of their mean size. Between gases, such shifts were within about 5% of those of PySCF with all electrons, though each metal had only two or three gases. No larger cell was tried, and no second code has repeated a film.", "lab_check": "Against hydroxyls' measured O 1s shifts in eight crystalline hydroxides and oxyhydroxides, r²SCAN's were 14% (0.16 eV) off on average, mostly too small, which passes our bar of 25%. LAK's and HSE06's were 12% off. In amorphous InGaZnO₄, ZnGa₂O₄ and ZnAl₂O₄, seven separations of O 1s from a metal's line, less the same in that metal's own oxide, were 92% (0.23 eV) off in r²SCAN, which misses that bar, though the sources themselves scatter by 0.1 to 0.3 eV. The shifts of metal–metal bonds in GaSe and InSe had the right sign and were 33% too small, but are too few for a test. No shift at a vacancy or a hydride was checked.", "series": "XPS shifts: added H atoms in amorphous In–Zn oxide (In:Zn = 2:1)", "cell": {"name": "cell 5, site 156", "atoms_with_no_defect": "In48 Zn24 O96", "side_Å": 12.98, "film's_density_g/cm³": 6.48}, "charge": "+1", "hydrogen_is": "a hydroxyl", "atoms_within_4_Å_of_the_defect_or_described_below,_by_their_numbers_in_this_cell,_xyz_in_Å": "H 168: 0.00 0.00 0.00; O 85: 0.55 0.65 -0.48; O 103: -0.82 -1.56 0.39; Zn 50: -0.06 2.43 -0.14; In 30: 0.67 -2.28 -0.98; In 41: 0.09 -1.67 2.29; In 42: 2.75 0.05 -0.78; In 4: -2.87 -0.72 0.11; O 136: 2.37 -1.89 0.33; Zn 66: -1.39 -0.39 -2.91; O 107: -2.73 0.38 -1.78; O 156: -0.64 0.11 3.26; O 117: -2.96 1.28 0.84; O 145: 2.06 -1.36 -2.26; O 159: -0.67 -2.21 -2.72; O 147: 1.95 -0.84 2.93; O 110: -0.88 3.17 1.53; O 91: 3.31 1.31 0.77; In 31: -1.94 1.62 2.66; O 72: 2.54 1.38 -2.48; O 75: -1.40 3.39 -1.21; O 76: 1.49 3.54 -0.73", "about_this_form": ["This form is a minimum in r²SCAN, but not in HSE06. Relaxing it in HSE06 in our DFT code led to another structure, with a move of 0.6 Å and a formation energy about 0.1 eV lower. All values here, HSE06's included, are at r²SCAN's structure."], "atoms": [{"line": "O 1s of atom 85", "is": "a hydroxyl's O", "neighbours_(and_how_many_O_each_metal_has)": "Zn at 1.91 Å (4 O), In at 2.30 Å (6 O); H at 0.976 Å", "from_the_defect_Å": 0.98, "in_the_perfect_film": "Zn at 1.91 Å (4 O), Zn at 2.01 Å (4 O), In at 2.30 Å (6 O)", "moved_from_there_Å": 0.56, "initial-state_shift_in_r²SCAN_eV": 0.39, "of_which_the_change_from_the_perfect_film_eV": 0.69, "shift_with_the_hole_eV": {"r²SCAN": 1.27, "LAK": 1.46, "HSE06": 1.27}}, {"line": "Zn 2p of atom 66", "is": "the most changed metal within 4 Å", "neighbours": "O at 1.91, 1.97, 2.04 and 2.06 Å; nearest metal Zn at 2.89 Å", "from_the_defect_Å": 3.25, "in_the_perfect_film": "O at 2.01, 2.01, 2.06 and 2.08 Å; nearest metal In at 3.00 Å", "moved_from_there_Å": 0.75, "initial-state_shift_in_r²SCAN_eV": 0.62, "of_which_the_change_from_the_perfect_film_eV": 0.32, "shift_with_the_hole_eV": {"r²SCAN": 0.55, "LAK": 0.57, "HSE06": 0.6}}], "other_atoms_within_4_Å": {"columns": "the atom (and its neighbours), its distance from the defect in Å, its initial-state shift in r²SCAN, and the change in that from the perfect film, in eV", "rows": ["O 103 (In3) 1.81 0.66 0.48", "Zn 50 (4 O) 2.43 0.14 -0.03", "In 30 (5 O) 2.57 0.22 0.30", "In 41 (5 O, was 6 O) 2.83 0.21 0.10", "In 42 (6 O) 2.86 -0.33 -0.04", "In 4 (6 O) 2.96 0.39 0.04", "O 136 (In4) 3.05 -0.35 -0.11", "O 107 (In3Zn) 3.28 0.11 0.01", "O 156 (In4) 3.32 0.13 0.11", "O 117 (In4) 3.33 0.45 0.04", "O 145 (In3Zn) 3.35 -0.34 0.05", "O 159 (In2Zn2) 3.57 0.50 0.21", "O 147 (In4) 3.62 -0.39 0.10", "O 110 (In2Zn2) 3.63 0.68 0.04", "O 91 (In3) 3.64 -0.03 -0.11", "In 31 (5 O) 3.67 0.05 0.06", "O 72 (In3Zn) 3.81 -0.24 0.03", "O 75 (In2Zn2) 3.86 -0.12 0.02", "O 76 (In2Zn2) 3.91 0.55 0.00"]}, "initial-state_shifts_in_r²SCAN_of_the_cell's_95_O_other_than_a_hydroxyl's": {"mean_change_from_the_perfect_film_of_the_13_within_4_Å_eV": 0.07, "greatest_eV": {"here": 0.76, "at_the_same_sites_in_the_perfect_film": 0.73}, "number_over_+0.8_eV": {"here": 0, "at_the_same_sites_in_the_perfect_film": 0}}, "rough_addition_to_the_shifts_beside_the_defect_if_it_were_alone,_with_no_background_or_free_carriers,_as_a_point_charge_in_the_film's_calculated_static_permittivity_eV": 0.18, "mean_seconds_for_one_hole_on_16_vCPUs,_with_the_last_two_starting_from_r²SCAN's_orbitals": {"the start in PBEsol": 240, "r²SCAN": 584, "LAK": 554, "HSE06": 2350}, "run_times": ["r²SCAN ground state, with core levels and field gradients, in VASP, 2 runs (168 to 169 atoms): 758 to 785 s each on 16 vCPUs (AMD EPYC, Intel Xeon).", "single points with a core hole in r²SCAN, then LAK, then HSE06, in VASP, 2 runs (169 atoms): 3,459 to 4,001 s each on 16 vCPUs (AMD EPYC).", "LAK ground state, with core levels and field gradients, in VASP (169 atoms): 895 s on 16 vCPUs (AMD EPYC).", "HSE06 ground state, with core levels and field gradients, in VASP (169 atoms): 2,663 s on 16 vCPUs (AMD EPYC)."]}